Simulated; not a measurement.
{"formula": "Ce3Ni2Si8", "space_group": "Cmmm", "property": "a calculation that gave no result", "of": {"calculation": "small strains"}, "method": {"name": "small strains, for the crystal as relaxed in r²SCAN", "program": "The DFT code for the ground state"}, "notes": ["The remaining notes are on the crystal's structure and ground state.", "r²SCAN leaves the 4f electron of trivalent Ce at the Fermi level, which can make an insulator a metal. A partly filled 4f shell has several states in r²SCAN, and a calculation can end in one that is up to 0.1 eV per atom above the lowest.", "r²SCAN can give a metal moments that are too large, or that the real one lacks, and can choose the wrong order."], "structure": {"cell": {"a": 4.16, "b": 25.699, "c": 4.246}, "sites": [["Ce", "2a", 0, 0, 0], ["Ce", "4j", 0, 0.3134, 0.5], ["Ni", "4i", 0, 0.1321, 0], ["Si", "4i", 0, 0.2237, 0], ["Si", "4i", 0, 0.4053, 0], ["Si", "4j", 0, 0.0957, 0.5], ["Si", "4j", 0, 0.4539, 0.5]], "relaxed_in": "r²SCAN", "starting_structure": "a measured one from the Crystallography Open Database"}, "ground_state": {"method": "r²SCAN", "program": "dft", "energy_above_hull_meV_per_atom": 55, "magnetic_order": "antiferromagnetic"}, "notes_on_the_results": {"notes": ["A strained cell's electrons did not reach self-consistency."]}, "run_times": {"this_calculation": ["r²SCAN relaxation in a fixed cell for the elastic constants, with its SCF unconverged, 9 runs (26 atoms, 726 k-points, spin-polarised): 28 to 80 min each on 16 vCPUs (AMD EPYC), summing to 7.4 h.", "r²SCAN relaxation in a fixed cell for the elastic constants (26 atoms, 726 k-points, spin-polarised, 5 steps): 2.6 h on 16 vCPUs (AMD EPYC).", "Together these used 160 vCPU-hours."]}}